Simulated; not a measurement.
{"material": "amorphous Ga₂O₃ on 3C-SiC", "family": "amorphous insulators on silicon, germanium and other cubic channels", "design": {"channel": "3C-SiC", "host": "Ga", "guest": null, "share": 0.2, "nitrogen": 0}, "what": "one periodic stack of amorphous Ga₂O₃ and 3C-SiC(001), with two interfaces", "formula": "Ga40C60O80Si70", "method": "A stack is periodic, with two abrupt interfaces on 3C-SiC(001), and has no native oxide, interlayer, hydrogen or fixed charge. Both of the channel's faces end in Si. The insulator has just enough extra anions to take the electrons of the faces' cut bonds. The insulator was melted and quenched between the faces by the learned potential PET-MAD, with every mass set to 25 u, under restraints that keep the channel whole, its back bonds free of anions, the anions apart and the film unpolarised. Then r²SCAN relaxed it for up to about eight steps at one k-point, with the channel's inner planes held, and lined up the two sides by the potentials at their atoms. The insulator's edges are medians over 6 cells of the glass alone, which PET-MAD quenched and r²SCAN relaxed. They are from PBE0 with 1/ε∞ of exact exchange, in one snapshot of PET-MAD's zero-point and 300 K vibrations. The channel's edges are HSE06's at r²SCAN's lattice, with the valence edge raised as spin–orbit coupling raises r²SCAN's. The code is our DFT code, but for the channel's lattice and spin–orbit shift and the glass's ε∞, which are VASP's.", "check_against_measurements": {"summary": "This method failed its check, against internal photoemission from one group on 12 channels and photoemission from seven groups on silicon. Between channels, a change in the insulator's conduction edge over the channel's valence edge was 0.68 eV off (root mean square), where 0.5 was allowed and predicting no change gives 0.70. A change of insulator was 0.69 eV off for electrons, against 0.64, and 0.87 for holes, against 0.92. Without silica, both were about twice as far off as predicting no change. Against internal photoemission, the conduction edges of insulators other than silica lay 0.5 eV too low on silicon, on average, and 0.5 eV too high on germanium. Barriers for holes were 0.7 eV too high on average, and Al₂O₃'s and HfO₂'s on silicon 0.9 to 2.3 eV too high. Nine of the alloy channels weren't compared, SiGe among them. The channel's gap, which the barrier for electrons subtracts, is unchecked, as are the density, the permittivity and the bonds.", "properties": {}}, "caveats": ["The potential feels no long-range field, and it sets where the ions near the interface end up, and so the interface's dipole. Melting eight pairs again in r²SCAN moved their mean barriers by up to 0.7 eV, and the standard errors leave that out.", "A stack has a gap if r²SCAN gives it over 0.3 eV at its one k-point. The others are averaged in, and the mean is unsound if they are the majority.", "By our own rule, a cell is partly crystallised if its cations' strongest Bragg peak is over half a perfect crystal's. Glassy ones have 0.15 to 0.4 of it, and some lie between.", "The hybrid's gaps of these glasses can miss those of real films by about 2 eV either way. Silica's is 9.9 eV against a measured 8.9 (Afanas'ev and Stesmans, 2000)."], "this_stack": {"electron_barrier_ev": -1.053, "hole_barrier_ev": 3.518, "r2scan_gap_at_one_k_point_ev": 0.648}, "mean_of_all_stacks": {"electron_barrier_ev": -0.382, "hole_barrier_ev": 2.847, "percent_with_a_gap": 100.0}, "partly_crystallised": false, "strongest_bragg_peak_of_the_cations": 0.233, "mean_atom_of_the_channel_faces": {"bonds_to_insulator_anions": 2.0, "bonds_to_insulator_cations": 0.0, "bonds_along_the_face": 0.0, "share_with_under_four_bonds": 0.0}, "largest_force_left_ev_angstrom": 0.026, "quench_ps": 14.7, "structure_from_learned_potential": {"lattice_angstrom": [[8.708, 4.354, 0.0], [-4.354, 8.708, 0.0], [0.0, 0.0, 31.979]], "sites_fractional": [["Si", 0.9737, 0.9935, 0.4043], ["Si", 0.2641, 0.0851, 0.4122], ["Si", 0.1823, 0.3876, 0.4091], ["Si", 0.5281, 0.5225, 0.4125], ["Si", 0.3986, 0.7964, 0.408], ["Si", 0.6887, 0.8987, 0.4065], ["Si", 0.6198, 0.2115, 0.4119], ["Si", 0.9011, 0.3007, 0.4029], ["Si", 0.8175, 0.6026, 0.4047], ["Si", 0.103, 0.7012, 0.4075], ["C", 0.245, 0.241, 0.376], ["C", 0.3425, 0.9504, 0.3766], ["C", 0.455, 0.6515, 0.374], ["C", 0.5501, 0.356, 0.3784], ["C", 0.6436, 0.0551, 0.3754], ["C", 0.7505, 0.7517, 0.3734], ["C", 0.8552, 0.4518, 0.3708], ["C", 0.9426, 0.1469, 0.3709], ["C", 0.0454, 0.8478, 0.3736], ["C", 0.1541, 0.547, 0.3752], ["Si", 0.0976, 0.1965, 0.3396], ["Si", 0.1971, 0.8995, 0.3403], ["Si", 0.3037, 0.5977, 0.3412], ["Si", 0.3998, 0.2994, 0.3432], ["Si", 0.4945, 0.0031, 0.3417], ["Si", 0.601, 0.7005, 0.3397], ["Si", 0.699, 0.4017, 0.3404], ["Si", 0.7929, 0.0993, 0.3392], ["Si", 0.8983, 0.7994, 0.3393], ["Si", 0.0049, 0.5008, 0.3393], ["C", 0.15, 0.05, 0.3063], ["C", 0.45, 0.15, 0.3063], ["C", 0.35, 0.45, 0.3063], ["C", 0.65, 0.55, 0.3063], ["C", 0.55, 0.85, 0.3063], ["C", 0.85, 0.95, 0.3063], ["C", 0.75, 0.25, 0.3063], ["C", 0.05, 0.35, 0.3063], ["C", 0.95, 0.65, 0.3063], ["C", 0.25, 0.75, 0.3063], ["Si", 0.0, 0.0, 0.2723], ["Si", 0.3, 0.1, 0.2723], ["Si", 0.2, 0.4, 0.2723], ["Si", 0.5, 0.5, 0.2723], ["Si", 0.4, 0.8, 0.2723], ["Si", 0.7, 0.9, 0.2723], ["Si", 0.6, 0.2, 0.2723], ["Si", 0.9, 0.3, 0.2723], ["Si", 0.8, 0.6, 0.2723], ["Si", 0.1, 0.7, 0.2723], ["C", 0.25, 0.25, 0.2383], ["C", 0.35, 0.95, 0.2383], ["C", 0.45, 0.65, 0.2383], ["C", 0.55, 0.35, 0.2383], ["C", 0.65, 0.05, 0.2383], ["C", 0.75, 0.75, 0.2383], ["C", 0.85, 0.45, 0.2383], ["C", 0.95, 0.15, 0.2383], ["C", 0.05, 0.85, 0.2383], ["C", 0.15, 0.55, 0.2383], ["Si", 0.1, 0.2, 0.2042], ["Si", 0.2, 0.9, 0.2042], ["Si", 0.3, 0.6, 0.2042], ["Si", 0.4, 0.3, 0.2042], ["Si", 0.5, 1.0, 0.2042], ["Si", 0.6, 0.7, 0.2042], ["Si", 0.7, 0.4, 0.2042], ["Si", 0.8, 0.1, 0.2042], ["Si", 0.9, 0.8, 0.2042], ["Si", 1.0, 0.5, 0.2042], ["C", 0.15, 0.05, 0.1702], ["C", 0.45, 0.15, 0.1702], ["C", 0.35, 0.45, 0.1702], ["C", 0.65, 0.55, 0.1702], ["C", 0.55, 0.85, 0.1702], ["C", 0.85, 0.95, 0.1702], ["C", 0.75, 0.25, 0.1702], ["C", 0.05, 0.35, 0.1702], ["C", 0.95, 0.65, 0.1702], ["C", 0.25, 0.75, 0.1702], ["Si", 0.0, 0.0, 0.1362], ["Si", 0.3, 0.1, 0.1362], ["Si", 0.2, 0.4, 0.1362], ["Si", 0.5, 0.5, 0.1362], ["Si", 0.4, 0.8, 0.1362], ["Si", 0.7, 0.9, 0.1362], ["Si", 0.6, 0.2, 0.1362], ["Si", 0.9, 0.3, 0.1362], ["Si", 0.8, 0.6, 0.1362], ["Si", 0.1, 0.7, 0.1362], ["C", 0.25, 0.25, 0.1021], ["C", 0.35, 0.95, 0.1021], ["C", 0.45, 0.65, 0.1021], ["C", 0.55, 0.35, 0.1021], ["C", 0.65, 0.05, 0.1021], ["C", 0.75, 0.75, 0.1021], ["C", 0.85, 0.45, 0.1021], ["C", 0.95, 0.15, 0.1021], ["C", 0.05, 0.85, 0.1021], ["C", 0.15, 0.55, 0.1021], ["Si", 0.1013, 0.2042, 0.068], ["Si", 0.1972, 0.8998, 0.0688], ["Si", 0.2975, 0.5979, 0.0658], ["Si", 0.4047, 0.2991, 0.0665], ["Si", 0.5017, 0.9976, 0.0692], ["Si", 0.6004, 0.6982, 0.0687], ["Si", 0.6961, 0.3994, 0.0663], ["Si", 0.7972, 0.1018, 0.0678], ["Si", 0.9004, 0.8004, 0.0685], ["Si", 0.0037, 0.5031, 0.0661], ["C", 0.1484, 0.0512, 0.0366], ["C", 0.4534, 0.1421, 0.0345], ["C", 0.3581, 0.4475, 0.0298], ["C", 0.6494, 0.5529, 0.0335], ["C", 0.5502, 0.8477, 0.0358], ["C", 0.8495, 0.9509, 0.0357], ["C", 0.7435, 0.2486, 0.0307], ["C", 0.0572, 0.3544, 0.0308], ["C", 0.95, 0.6549, 0.0328], ["C", 0.2409, 0.7522, 0.0327], ["Si", 0.995, 0.0173, 0.0032], ["Si", 0.3013, 0.0874, 0.0033], ["Si", 0.2222, 0.3744, 0.9934], ["Si", 0.5011, 0.5311, 0.9951], ["Si", 0.3948, 0.8098, 0.0031], ["Si", 0.7053, 0.8847, 0.0026], ["Si", 0.5978, 0.1644, 0.9953], ["Si", 0.8997, 0.3042, 0.0003], ["Si", 0.801, 0.5972, 0.9998], ["Si", 0.0829, 0.7316, 0.9958], ["O", 0.752, 0.5324, 0.5632], ["O", 0.0038, 0.5702, 0.6289], ["O", 0.7527, 0.7439, 0.9767], ["O", 0.2312, 0.5788, 0.6905], ["O", 0.6616, 0.8458, 0.6856], ["O", 0.4708, 0.7086, 0.7356], ["Ga", 0.2519, 0.2931, 0.6499], ["O", 0.876, 0.2804, 0.8325], ["O", 0.9285, 0.0961, 0.6081], ["O", 0.2391, 0.3629, 0.8048], ["Ga", 0.7511, 0.902, 0.7987], ["O", 0.5483, 0.1914, 0.8355], ["Ga", 0.0542, 0.0704, 0.6506], ["O", 0.4788, 0.0311, 0.5388], ["O", 0.4097, 0.1861, 0.77], ["Ga", 0.4696, 0.1775, 0.7139], ["Ga", 0.6543, 0.0515, 0.5564], ["O", 0.7967, 0.3369, 0.6402], ["Ga", 0.1407, 0.5201, 0.8239], ["Ga", 0.7745, 0.1248, 0.6461], ["Ga", 0.7725, 0.691, 0.6873], ["O", 0.7666, 0.7148, 0.6299], ["O", 0.2204, 0.6644, 0.785], ["O", 0.5239, 0.6849, 0.8214], ["O", 0.0659, 0.2796, 0.6633], ["O", 0.2415, 0.6319, 0.8638], ["O", 0.0333, 0.3461, 0.4302], ["O", 0.9589, 0.6468, 0.4302], ["O", 0.2895, 0.679, 0.5851], ["Ga", 0.5971, 0.596, 0.7662], ["O", 0.4904, 0.4298, 0.8673], ["O", 0.9479, 0.1579, 0.9767], ["O", 0.5361, 0.19, 0.4539], ["O", 0.0774, 0.6497, 0.9529], ["O", 0.1207, 0.1276, 0.7411], ["O", 0.1321, 0.872, 0.6591], ["Ga", 0.9411, 0.0957, 0.7409], ["Ga", 0.399, 0.8482, 0.5661], ["Ga", 0.1543, 0.9935, 0.4956], ["O", 0.042, 0.8847, 0.9764], ["O", 0.978, 0.7417, 0.554], ["O", 0.8973, 0.0542, 0.6858], ["Ga", 0.6202, 0.84, 0.6254], ["O", 0.519, 0.4314, 0.6187], ["Ga", 0.3856, 0.5153, 0.5879], ["O", 0.7426, 0.2806, 0.9009], ["O", 0.5847, 0.793, 0.5665], ["O", 0.771, 0.255, 0.4308], ["Ga", 0.307, 0.9452, 0.6579], ["Ga", 0.9851, 0.3804, 0.6232], ["O", 0.544, 0.8522, 0.4308], ["Ga", 0.6224, 0.5625, 0.8528], ["Ga", 0.2331, 0.2594, 0.756], ["Ga", 0.1667, 0.3307, 0.5439], ["O", 0.247, 0.2164, 0.9768], ["O", 0.8184, 0.0071, 0.5305], ["Ga", 0.5652, 0.3461, 0.9161], ["Ga", 0.8788, 0.8382, 0.5082], ["O", 0.1044, 0.0553, 0.4298], ["O", 0.5198, 0.2192, 0.9544], ["Ga", 0.1656, 0.5578, 0.9129], ["Ga", 0.4273, 0.154, 0.4978], ["O", 0.5999, 0.9774, 0.7701], ["Ga", 0.7428, 0.3564, 0.6984], ["Ga", 0.4497, 0.3511, 0.8127], ["Ga", 0.4681, 0.044, 0.8085], ["Ga", 0.9419, 0.72, 0.7644], ["Ga", 0.7325, 0.1662, 0.854], ["O", 0.7504, 0.7264, 0.7737], ["O", 0.6866, 0.545, 0.4297], ["O", 0.6621, 0.0196, 0.9758], ["O", 0.8519, 0.2816, 0.7421], ["O", 0.055, 0.4554, 0.8758], ["O", 0.2909, 0.3824, 0.4454], ["O", 0.7806, 0.5711, 0.8792], ["O", 0.3457, 0.3016, 0.5225], ["O", 0.4778, 0.5388, 0.5358], ["O", 0.9871, 0.3455, 0.5667], ["Ga", 0.9176, 0.1624, 0.5529], ["O", 0.091, 0.1494, 0.525], ["O", 0.1839, 0.5193, 0.5188], ["O", 0.7391, 0.731, 0.4928], ["O", 0.0377, 0.8588, 0.4806], ["O", 0.251, 0.864, 0.5306], ["O", 0.3414, 0.928, 0.826], ["O", 0.3485, 0.9488, 0.9773], ["O", 0.4293, 0.8644, 0.6247], ["O", 0.244, 0.3858, 0.5997], ["O", 0.6562, 0.0238, 0.6145], ["O", 0.9781, 0.5441, 0.7892], ["Ga", 0.3545, 0.476, 0.4922], ["O", 0.2491, 0.7512, 0.431], ["Ga", 0.3419, 0.7436, 0.8269], ["Ga", 0.85, 0.3978, 0.7887], ["O", 0.6345, 0.2033, 0.6891], ["O", 0.9202, 0.9258, 0.7708], ["O", 0.3103, 0.0579, 0.4626], ["O", 0.3311, 0.3006, 0.7017], ["O", 0.7213, 0.2338, 0.5591], ["Ga", 0.873, 0.4097, 0.8807], ["Ga", 0.6711, 0.3842, 0.5905], ["Ga", 0.1589, 0.695, 0.5413], ["O", 0.8549, 0.4508, 0.9753], ["O", 0.5773, 0.482, 0.9536], ["O", 0.2519, 0.4476, 0.9492], ["O", 0.4454, 0.4673, 0.7639], ["O", 0.2395, 0.1046, 0.635], ["O", 0.4573, 0.5745, 0.4552], ["Ga", 0.3181, 0.5919, 0.74], ["O", 0.4372, 0.6765, 0.9761], ["O", 0.4082, 0.9987, 0.7039], ["Ga", 0.0983, 0.6848, 0.6688], ["O", 0.9506, 0.6995, 0.707], ["Ga", 0.5343, 0.8775, 0.7256], ["Ga", 0.6321, 0.6461, 0.5297], ["Ga", 0.8791, 0.6404, 0.59], ["O", 0.8322, 0.9504, 0.4306], ["O", 0.6757, 0.459, 0.8009], ["O", 0.7028, 0.5331, 0.7126], ["O", 0.7469, 0.9838, 0.8483]]}, "structure_after_r2scan": {"lattice_angstrom": [[8.708, 4.354, 0.0], [-4.354, 8.708, 0.0], [0.0, 0.0, 31.979]], "sites_fractional": [["Si", 0.9762, 0.9938, 0.4044], ["Si", 0.2661, 0.0839, 0.4123], ["Si", 0.1829, 0.3854, 0.4105], ["Si", 0.5306, 0.5224, 0.4123], ["Si", 0.4006, 0.7971, 0.4078], ["Si", 0.6919, 0.8983, 0.4067], ["Si", 0.6215, 0.2114, 0.4119], ["Si", 0.9014, 0.3012, 0.4031], ["Si", 0.8186, 0.6033, 0.4048], ["Si", 0.1048, 0.7005, 0.4073], ["C", 0.2458, 0.2406, 0.3769], ["C", 0.3443, 0.9508, 0.3768], ["C", 0.4562, 0.6514, 0.3745], ["C", 0.5509, 0.356, 0.3789], ["C", 0.6456, 0.0549, 0.376], ["C", 0.7519, 0.752, 0.3735], ["C", 0.8555, 0.452, 0.3713], ["C", 0.9444, 0.1471, 0.3716], ["C", 0.0471, 0.848, 0.3738], ["C", 0.1558, 0.5453, 0.3761], ["Si", 0.0986, 0.1966, 0.3398], ["Si", 0.1981, 0.8999, 0.3403], ["Si", 0.3043, 0.5975, 0.3414], ["Si", 0.4001, 0.2995, 0.3432], ["Si", 0.4962, 0.0032, 0.3417], ["Si", 0.6019, 0.7008, 0.3397], ["Si", 0.6997, 0.4019, 0.3405], ["Si", 0.7945, 0.0997, 0.3394], ["Si", 0.8995, 0.7997, 0.3393], ["Si", 0.0054, 0.5004, 0.3395], ["C", 0.15, 0.05, 0.3063], ["C", 0.45, 0.15, 0.3063], ["C", 0.35, 0.45, 0.3063], ["C", 0.65, 0.55, 0.3063], ["C", 0.55, 0.85, 0.3063], ["C", 0.85, 0.95, 0.3063], ["C", 0.75, 0.25, 0.3063], ["C", 0.05, 0.35, 0.3063], ["C", 0.95, 0.65, 0.3063], ["C", 0.25, 0.75, 0.3063], ["Si", 0.0, 0.0, 0.2723], ["Si", 0.3, 0.1, 0.2723], ["Si", 0.2, 0.4, 0.2723], ["Si", 0.5, 0.5, 0.2723], ["Si", 0.4, 0.8, 0.2723], ["Si", 0.7, 0.9, 0.2723], ["Si", 0.6, 0.2, 0.2723], ["Si", 0.9, 0.3, 0.2723], ["Si", 0.8, 0.6, 0.2723], ["Si", 0.1, 0.7, 0.2723], ["C", 0.25, 0.25, 0.2383], ["C", 0.35, 0.95, 0.2383], ["C", 0.45, 0.65, 0.2383], ["C", 0.55, 0.35, 0.2383], ["C", 0.65, 0.05, 0.2383], ["C", 0.75, 0.75, 0.2383], ["C", 0.85, 0.45, 0.2383], ["C", 0.95, 0.15, 0.2383], ["C", 0.05, 0.85, 0.2383], ["C", 0.15, 0.55, 0.2383], ["Si", 0.1, 0.2, 0.2042], ["Si", 0.2, 0.9, 0.2042], ["Si", 0.3, 0.6, 0.2042], ["Si", 0.4, 0.3, 0.2042], ["Si", 0.5, 1.0, 0.2042], ["Si", 0.6, 0.7, 0.2042], ["Si", 0.7, 0.4, 0.2042], ["Si", 0.8, 0.1, 0.2042], ["Si", 0.9, 0.8, 0.2042], ["Si", 1.0, 0.5, 0.2042], ["C", 0.15, 0.05, 0.1702], ["C", 0.45, 0.15, 0.1702], ["C", 0.35, 0.45, 0.1702], ["C", 0.65, 0.55, 0.1702], ["C", 0.55, 0.85, 0.1702], ["C", 0.85, 0.95, 0.1702], ["C", 0.75, 0.25, 0.1702], ["C", 0.05, 0.35, 0.1702], ["C", 0.95, 0.65, 0.1702], ["C", 0.25, 0.75, 0.1702], ["Si", 0.0, 0.0, 0.1362], ["Si", 0.3, 0.1, 0.1362], ["Si", 0.2, 0.4, 0.1362], ["Si", 0.5, 0.5, 0.1362], ["Si", 0.4, 0.8, 0.1362], ["Si", 0.7, 0.9, 0.1362], ["Si", 0.6, 0.2, 0.1362], ["Si", 0.9, 0.3, 0.1362], ["Si", 0.8, 0.6, 0.1362], ["Si", 0.1, 0.7, 0.1362], ["C", 0.25, 0.25, 0.1021], ["C", 0.35, 0.95, 0.1021], ["C", 0.45, 0.65, 0.1021], ["C", 0.55, 0.35, 0.1021], ["C", 0.65, 0.05, 0.1021], ["C", 0.75, 0.75, 0.1021], ["C", 0.85, 0.45, 0.1021], ["C", 0.95, 0.15, 0.1021], ["C", 0.05, 0.85, 0.1021], ["C", 0.15, 0.55, 0.1021], ["Si", 0.1015, 0.2038, 0.0681], ["Si", 0.197, 0.8999, 0.0691], ["Si", 0.298, 0.5984, 0.0661], ["Si", 0.4045, 0.299, 0.0669], ["Si", 0.5017, 0.9975, 0.0694], ["Si", 0.6003, 0.6985, 0.0688], ["Si", 0.6963, 0.3996, 0.0666], ["Si", 0.7973, 0.1014, 0.068], ["Si", 0.9004, 0.8006, 0.0687], ["Si", 0.0036, 0.5029, 0.0664], ["C", 0.1482, 0.0508, 0.0368], ["C", 0.4532, 0.1422, 0.035], ["C", 0.3586, 0.4479, 0.0302], ["C", 0.6497, 0.5528, 0.0335], ["C", 0.5501, 0.8478, 0.0359], ["C", 0.8494, 0.9508, 0.0359], ["C", 0.7434, 0.2489, 0.031], ["C", 0.0575, 0.3545, 0.031], ["C", 0.9503, 0.6547, 0.033], ["C", 0.2412, 0.7526, 0.0333], ["Si", 0.9951, 0.0164, 0.0037], ["Si", 0.3012, 0.0871, 0.0041], ["Si", 0.223, 0.3737, 0.9947], ["Si", 0.501, 0.532, 0.9959], ["Si", 0.3946, 0.81, 0.0039], ["Si", 0.7051, 0.8855, 0.0032], ["Si", 0.5984, 0.1641, 0.9968], ["Si", 0.9001, 0.3034, 0.001], ["Si", 0.8013, 0.5984, 0.0003], ["Si", 0.084, 0.7322, 0.9972], ["O", 0.7711, 0.5278, 0.5678], ["O", 0.0177, 0.567, 0.634], ["O", 0.7522, 0.7449, 0.9772], ["O", 0.2434, 0.5783, 0.6953], ["O", 0.6715, 0.8401, 0.6885], ["O", 0.4848, 0.7097, 0.7403], ["Ga", 0.2675, 0.2918, 0.6529], ["O", 0.8873, 0.2822, 0.8374], ["O", 0.9447, 0.0911, 0.6133], ["O", 0.25, 0.3654, 0.807], ["Ga", 0.7623, 0.9028, 0.8031], ["O", 0.5613, 0.1944, 0.8384], ["Ga", 0.0685, 0.0687, 0.6562], ["O", 0.4965, 0.0256, 0.5404], ["O", 0.4213, 0.1844, 0.7735], ["Ga", 0.4828, 0.1754, 0.7177], ["Ga", 0.6691, 0.0509, 0.5594], ["O", 0.8118, 0.3327, 0.645], ["Ga", 0.152, 0.5219, 0.8274], ["Ga", 0.7885, 0.1212, 0.6498], ["Ga", 0.7855, 0.6883, 0.6899], ["O", 0.7848, 0.7163, 0.633], ["O", 0.2343, 0.665, 0.7886], ["O", 0.5357, 0.6858, 0.8256], ["O", 0.0826, 0.2796, 0.6677], ["O", 0.2523, 0.6343, 0.867], ["O", 0.0324, 0.3455, 0.4309], ["O", 0.9598, 0.6488, 0.4304], ["O", 0.3096, 0.6757, 0.5859], ["Ga", 0.611, 0.5977, 0.7708], ["O", 0.4971, 0.4312, 0.8694], ["O", 0.9479, 0.1575, 0.9773], ["O", 0.5416, 0.1913, 0.455], ["O", 0.0804, 0.6487, 0.9543], ["O", 0.1327, 0.1254, 0.7453], ["O", 0.1472, 0.8698, 0.6645], ["Ga", 0.9528, 0.0958, 0.7457], ["Ga", 0.4145, 0.8448, 0.5674], ["Ga", 0.1649, 0.9897, 0.4954], ["O", 0.0419, 0.8837, 0.9769], ["O", 0.996, 0.7382, 0.5579], ["O", 0.9097, 0.0541, 0.6909], ["Ga", 0.6331, 0.8359, 0.6278], ["O", 0.5359, 0.4328, 0.622], ["Ga", 0.4028, 0.5102, 0.5888], ["O", 0.749, 0.2855, 0.9046], ["O", 0.5976, 0.7822, 0.5702], ["O", 0.7719, 0.2557, 0.4311], ["Ga", 0.322, 0.9424, 0.6607], ["Ga", 0.9989, 0.3772, 0.6276], ["O", 0.5469, 0.8513, 0.4313], ["Ga", 0.6312, 0.564, 0.8579], ["Ga", 0.2461, 0.2578, 0.7591], ["Ga", 0.1825, 0.3238, 0.5468], ["O", 0.2478, 0.2164, 0.9776], ["O", 0.8345, 0.0008, 0.5356], ["Ga", 0.5679, 0.3466, 0.919], ["Ga", 0.8916, 0.8329, 0.5113], ["O", 0.1072, 0.0498, 0.432], ["O", 0.5207, 0.2196, 0.9555], ["Ga", 0.176, 0.5613, 0.9158], ["Ga", 0.438, 0.1443, 0.4982], ["O", 0.6139, 0.979, 0.7733], ["Ga", 0.7575, 0.3542, 0.7028], ["Ga", 0.4609, 0.3524, 0.8158], ["Ga", 0.483, 0.0451, 0.8126], ["Ga", 0.9525, 0.7213, 0.7682], ["Ga", 0.7442, 0.169, 0.8588], ["O", 0.7623, 0.7285, 0.7781], ["O", 0.6873, 0.5503, 0.4306], ["O", 0.6617, 0.0203, 0.9764], ["O", 0.865, 0.2809, 0.7472], ["O", 0.0639, 0.4595, 0.8784], ["O", 0.2826, 0.372, 0.4493], ["O", 0.7929, 0.5749, 0.8817], ["O", 0.3597, 0.2907, 0.5253], ["O", 0.4986, 0.5224, 0.5373], ["O", 0.0058, 0.3366, 0.5719], ["Ga", 0.9365, 0.1543, 0.5575], ["O", 0.1059, 0.1416, 0.5287], ["O", 0.2025, 0.5127, 0.5236], ["O", 0.7518, 0.7263, 0.4972], ["O", 0.0516, 0.8483, 0.4851], ["O", 0.2674, 0.8624, 0.5318], ["O", 0.3564, 0.9282, 0.8287], ["O", 0.3487, 0.9487, 0.9779], ["O", 0.4427, 0.8667, 0.6263], ["O", 0.2637, 0.3809, 0.6027], ["O", 0.6716, 0.02, 0.6178], ["O", 0.9892, 0.547, 0.7928], ["Ga", 0.3656, 0.4621, 0.493], ["O", 0.2512, 0.7515, 0.4311], ["Ga", 0.3536, 0.745, 0.831], ["Ga", 0.8625, 0.3991, 0.7938], ["O", 0.6491, 0.2009, 0.6939], ["O", 0.9329, 0.9263, 0.7758], ["O", 0.3169, 0.0541, 0.4633], ["O", 0.3443, 0.2973, 0.7051], ["O", 0.7395, 0.2295, 0.5642], ["Ga", 0.8832, 0.4138, 0.887], ["Ga", 0.6864, 0.3812, 0.5939], ["Ga", 0.1755, 0.6937, 0.542], ["O", 0.8557, 0.4504, 0.9754], ["O", 0.5777, 0.4885, 0.9533], ["O", 0.2574, 0.4441, 0.95], ["O", 0.4605, 0.4673, 0.7674], ["O", 0.2521, 0.1026, 0.6398], ["O", 0.4566, 0.5644, 0.4557], ["Ga", 0.3332, 0.5923, 0.744], ["O", 0.4353, 0.6768, 0.9766], ["O", 0.4222, 0.9969, 0.707], ["Ga", 0.1105, 0.6829, 0.6734], ["O", 0.962, 0.7015, 0.7111], ["Ga", 0.5484, 0.8776, 0.7292], ["Ga", 0.6478, 0.636, 0.533], ["Ga", 0.8972, 0.6382, 0.5937], ["O", 0.8365, 0.9479, 0.4316], ["O", 0.6888, 0.4611, 0.8051], ["O", 0.7186, 0.5318, 0.7165], ["O", 0.7515, 0.9864, 0.8521]]}, "definitions": "The barrier for holes is the channel's valence edge less the insulator's, and that for electrons is the insulator's conduction edge less the channel's. By our own rule, the glass's valence edge passes over one filled level for every 20 anions, which in oxides usually puts it 0.2 to 0.7 eV under the highest, and with nitrogen can put it further. Its conduction edge passes over up to as many empty levels that are spread over fewer than ten atoms.", "run_times": ["r²SCAN and HSE06 on the channel's crystal in our DFT code (8 atoms): 9 s on 16 vCPUs (AMD EPYC).", "melt, quench and vibrations of the glass with PET-MAD, 6 runs (125 atoms): 2,142 to 2,286 s each on 4 vCPUs (AMD EPYC).", "r²SCAN relaxation of the glass in our DFT code, 6 runs (125 atoms): 135 to 645 s each on 16 vCPUs (AMD EPYC, Intel Xeon).", "levels of the glass in our DFT code, once with HSE06 and twice with dielectric-dependent PBE0, 6 runs (125 atoms): 434 to 827 s each on 16 vCPUs (AMD EPYC).", "melt and quench of the insulator on the channel with PET-MAD, 10 runs (250 atoms): 698 to 1,848 s each on 16 vCPUs (AMD EPYC, Intel Xeon).", "r²SCAN relaxation of the stack in our DFT code, 10 runs (250 atoms): 93 to 293 s each on 16 vCPUs (AMD EPYC, Intel Xeon)."]}